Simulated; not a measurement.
{"formula": "Sr8CoFe7O24", "space_group": "Pm-3m", "property": "relaxed structure and formation energy", "method": {"name": "r²SCAN+U (U = 2.3 eV on Co and 2.5 eV on Fe)", "program": "dft", "known_error": "On oxides and halides with a U in our tests, it missed measured formation enthalpies by 0.03 eV per atom and volumes by 1% on average. Its competing phases and elements may have used any of our builds. Put on one zero, their energies agreed within 0.13 meV per atom in nine of ten, but about one magnetic run in fifty ended in another state."}, "notes": ["A learned potential took the relaxation's first steps, and DFT finished it. No distortion of lower symmetry was looked for, except any that an order of spins or orbitals brings, so the crystal may be unstable against one.", "The hull is built from a list of measured and predicted phases of these elements, in the same method. Most of those were relaxed by a learned potential and then loosely by DFT, which in a few left the potential's cell as it was.", "The energies of the metals with a U, and of O₂, F₂ and Cl₂, each have a shift that is fitted to measured formation enthalpies.", "The states at the Fermi level are averaged over about 0.1 eV.", "A label such as Fe1 counts that element's sites, in the structure's order.", "The formation energy is relative to fcc Sr (ferromagnetic in r²SCAN, unlike the real metal; the moments lower that metal by about 8 meV per Sr atom), Co's fitted energy, Fe's fitted energy and O₂'s fitted energy.", "Our list of phases has no other structure of this formula, so none was compared.", "The relaxed crystal is itself among the listed phases, one from the Materials Project.", "r²SCAN+U can choose the wrong magnetic order, or give one to a crystal that really has none."], "caution": "Some of these results are doubtful; see the notes after them.", "structure": {"cell": {"a": 7.693}, "sites": [["Sr", "8g", 0.2493, 0.2493, 0.2493], ["Co", "1a", 0, 0, 0], ["Fe", "1b", 0.5, 0.5, 0.5], ["Fe", "3c", 0, 0.5, 0.5], ["Fe", "3d", 0.5, 0, 0], ["O", "6e", 0.2518, 0, 0], ["O", "6f", 0.2498, 0.5, 0.5], ["O", "12h", 0.2498, 0.5, 0]], "relaxed_in": "r²SCAN+U (U = 2.3 eV on Co and 2.5 eV on Fe)", "before_relaxation": {"source": "a calculated one from the Materials Project", "space_group": "Pm-3m", "cell": {"a": 7.818}, "sites": [["Sr", "8g", 0.2505, 0.2505, 0.2505], ["Co", "1a", 0, 0, 0], ["Fe", "1b", 0.5, 0.5, 0.5], ["Fe", "3c", 0, 0.5, 0.5], ["Fe", "3d", 0.5, 0, 0], ["O", "6e", 0.2422, 0, 0], ["O", "6f", 0.2516, 0.5, 0.5], ["O", "12h", 0.2483, 0.5, 0]]}}, "values": {"formation_energy_eV_per_atom": -2.19, "energy_above_hull_meV_per_atom": 11, "band_gap_eV": 0.0, "states_at_fermi_level_per_eV_per_atom": 0.12, "unenhanced_sommerfeld_coefficient_mJ_per_K2_per_mol_of_atoms": 0.27, "density_g_per_cm3": 5.6, "volume_Å3_per_atom": 11.38, "magnetic_order": "ferromagnetic", "kind_of_order_is_decided_in_this_method": true, "net_moment_μB_per_formula_unit": 31.0, "dimensions_of_bonding": 3, "is_polar": false, "nearest_neighbours_Å": {"Fe–O": 1.91, "Co–O": 1.94, "Sr–O": 2.71}, "neighbours": {"Sr": "12 O (3 at 2.71, 6 at 2.72 and 3 at 2.73 Å) [SrO₁₂ cuboctahedron]", "Co": "6 O at 1.94 Å [CoO₆ octahedron]", "Fe1, Fe2 and Fe3": "6 O at 1.91 to 1.92 Å [FeO₆ octahedron]", "O1": "1 Fe at 1.91 Å, 1 Co at 1.94 Å (Fe–O–Co 180°) and 4 Sr at 2.71 Å", "O2 and O3": "2 Fe at 1.92 Å (180° apart) and 4 Sr at 2.72 to 2.73 Å"}, "shortest_distances_of_other_pairs_Å": {"Sr–Co": 3.32, "Sr–Fe": 3.33, "Sr–Sr": 3.84, "Co–Fe": 3.85, "Fe–Fe": 3.85}, "lowest_mixture_of_other_formulas": [{"formula": "SrFeO3", "space_group": "Pm-3m", "share_of_atoms": 0.75, "formation_energy_eV_per_atom": -2.236, "structure_is_from": "the Materials Project"}, {"formula": "Sr4Fe3O10", "space_group": "I4/mmm", "share_of_atoms": 0.142, "formation_energy_eV_per_atom": -2.356, "structure_is_from": "Alexandria"}, {"formula": "SrCo3O6", "space_group": "C2", "share_of_atoms": 0.083, "formation_energy_eV_per_atom": -1.619, "structure_is_by_analogy": true}, {"formula": "SrO2", "space_group": "C2/c", "share_of_atoms": 0.025, "formation_energy_eV_per_atom": -2.196, "structure_is_from": "OQMD"}], "energy_above_that_mixture_meV_per_atom": 11}, "notes_on_the_results": {"notes": ["Through its 12 O, Sr shares faces with 6 Sr, 1 Co and 7 Fe, and corners with 12 Sr. Through its 6 O, Co shares faces with 8 Sr, and corners with 6 Fe. Through their 6 O, Fe1 and Fe2 each share faces with 8 Sr, and corners with 6 Fe (Fe–O–Fe 180°). Through its 6 O, Fe3 shares faces with 8 Sr, and corners with 2 Co and 4 Fe (Fe–O–Fe 180°).", "The SrO₂ in the mixture lies 9 meV per atom below a measured form, which is in space group I4/mmm (COD 1010114).", "The Co and Fe ions lie on a symmetry axis and, by a rough count from the net moment, may have their d level partly filled, and no run started from a Jahn–Teller distortion that alternates from ion to ion. So r²SCAN+U could have missed a gap that needs such a distortion, or an order of the orbitals or charges.", "Occupations of the d shells' natural orbitals, out of 1 for each spin, with U = 2.3 eV on Co and 2.5 eV on Fe: Co, majority 1.00 × 3, 0.91 × 2 and minority 0.99, 0.34 × 2, 0.21 × 2; Fe1, majority 1.00 × 3, 0.87 × 2 and minority 0.29 × 2, 0.17 × 3; Fe2, majority 1.00 × 3, 0.87 × 2 and minority 0.29, 0.28, 0.17 × 3; Fe3, majority 1.00 × 3, 0.87, 0.85 and minority 0.30, 0.29, 0.18 × 2, 0.17.", "The electrons with a U may settle in several states, and this is the lowest that a search found in this cell. The orbitals with a U have less symmetry than the starting structure, and the atoms were free to follow.", "The crystal comes out as a metal with its U, which suits insulators: a U favours moments, and an order of charges or orbitals that would open a gap can be missed."]}, "run_times": {"relaxation_and_ground_state": ["The learned potential PET-OMat, first guess at the structure, which DFT may not use (40 atoms): 9 s on 4 vCPUs (Intel Xeon).", "r²SCAN+U single point, 2 runs (40 atoms): 1.7 min (3×3×3 k-mesh, spin-polarised) and 1.9 min (54 k-points, light settings) on 4 vCPUs (Intel Xeon).", "r²SCAN+U single point (40 atoms, 3×3×3 k-mesh, spin-polarised, light settings): 24 s on 16 vCPUs (AMD EPYC).", "r²SCAN+U search for the lowest filling of the orbitals, 2 runs (40 atoms, 2×2×2 k-mesh, spin-polarised, light settings): 69 s to 36 min each on 4 vCPUs (Intel Xeon).", "r²SCAN+U single point, 7 runs (40 atoms, 3×3×3 k-mesh, spin-polarised): 43 to 91 s each on 4 vCPUs (Intel Xeon), summing to 8.6 min.", "r²SCAN+U single point, 20 runs (spin-polarised, light settings): from 7 s (40 atoms, 3×3×3 k-mesh) to 4.0 min (80 atoms, 64 k-points) on 16 vCPUs, summing to 14 min.", "r²SCAN+U relaxation, 6 runs (spin-polarised): from 32 s (40 atoms, 108 k-points, 7 steps) to 16 min (80 atoms, 48 k-points, 10 steps) on 16 vCPUs, summing to 38 min.", "r²SCAN+U single point with band energies, 2 runs (40 atoms, 256 k-points, spin-polarised): 81 s (bands at 3 k-points) and 2.4 min (bands at 69 k-points) on 16 vCPUs (Intel Xeon).", "Together these used 18 vCPU-hours."]}}